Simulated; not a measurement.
{"formula": "Sr2WO5", "space_group": "Pnma", "property": "spin–orbit splittings at the band edges", "method": {"name": "r²SCAN with spin–orbit coupling", "program": "dft", "known_error": "In our tests on 11 semiconductors with no atom heavier than tellurium, r²SCAN's split-off energies were typically 5% under the measured ones (in Carrier and Wei, arXiv:cond-mat/0403409), while its gaps are usually too narrow, and its spin splittings have had only one test against measurement (Sakano et al., arXiv:1205.3005)."}, "notes": ["The bands, and so the gap, were made self-consistent with spin–orbit coupling, with no atom moved.", "The crystal has an inversion, which with time reversal keeps every level twofold, so no band's spins are split.", "Coordinates of k are in the reciprocal axes of the conventional cell.", "The remaining notes are on the crystal's structure and ground state.", "A real form can lie above another if it is made at high pressure or temperature. DFT can also misrank two forms, as r²SCAN puts rutile above anatase, and hcp Co above bcc.", "In a wide-gap oxide of Ti, V, Nb, Ta, Mo or W, the gap in r²SCAN is typically 0 to 15% below the measured edge of absorption, by our tests."], "structure": {"cell": {"a": 7.209, "b": 5.548, "c": 10.945}, "sites": [["Sr", "4c", 0.0211, 0.25, 0.2166], ["Sr", "4c", 0.3172, 0.25, 0.9149], ["W", "4c", 0.3124, 0.25, 0.5644], ["O", "4a", 0, 0, 0], ["O", "4c", 0.2271, 0.25, 0.3955], ["O", "4c", 0.4594, 0.25, 0.7042], ["O", "8d", 0.1604, 0.0021, 0.61]], "relaxed_in": "r²SCAN", "starting_structure": "a calculated one from the Materials Project"}, "values": {"r²SCAN_gap_without_the_coupling_eV": 3.34, "r²SCAN_gap_with_the_coupling_eV": 3.3, "valence_top_at": "zone-boundary point k = (0.5, 0, 0.5)", "conduction_bottom_at": "Γ", "valence_spin_splitting_meV": 0, "valence_spin_splitting_coefficient_α_eV_Å": 0, "conduction_spin_splitting_meV": 0, "conduction_spin_splitting_coefficient_α_eV_Å": 0}, "measured": ["Measured on Sr2WO5 (Pna21): band gap 4.0 eV (powder, UV-vis diffuse reflectance)."], "ground_state": {"method": "r²SCAN", "program": "dft", "energy_above_hull_meV_per_atom": 13, "magnetic_order": "none"}, "notes_on_the_results": {"notes": ["Without the coupling, neither edge is a threefold level that lies clear of the other bands, so no split-off energy is given.", "The remaining notes are on the crystal's structure and ground state.", "The crystal lies 13 meV per atom above another structure of this formula, one from our own calculations in space group C2/m."]}, "run_times": {"this_property": ["r²SCAN+SOC single point with band energies (32 atoms, 24 k-points, with a search for the band edges): 23 min on 16 vCPUs (Intel Xeon)."]}}